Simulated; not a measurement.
{"formula": "Rh2HfGa", "space_group": "P4/mmm", "property": "Bader charges", "method": {"name": "r²SCAN, with Bader's analysis of the density", "program": "our DFT code", "known_error": "In our tests on over 100 crystals, our DFT code's and VASP's mean charges of an element differed by 0.01 e in the median, and by about 0.3 e at most, in perchlorates, where our DFT code's match a calculation with all the electrons."}, "notes": ["A Bader charge is not an oxidation state: in a salt it's usually smaller, and in an alloy it also counts how the atoms share the space.", "Our own script averages the atoms' charges, and gives any maximum of the density on a bond between two like atoms of a non-metal or metalloid to those atoms.", "Electrons between the atoms, as in an electride, count as an atom's unless the density has a maximum there.", "The values leave out spin–orbit coupling."], "caution": "The crystal's structure or ground state is in some doubt; see the notes after the results.", "values": {"mean_charges_e": {"Rh": -1.0, "Hf": 1.76, "Ga": 0.25}, "mean_basin_volumes_Å3": {"Rh": 18.1, "Hf": 12.0, "Ga": 13.1}}, "structure": {"cell": {"a": 4.189, "c": 3.494}, "sites": [["Rh", "2e", 0, 0.5, 0.5], ["Hf", "1a", 0, 0, 0], ["Ga", "1c", 0.5, 0.5, 0]], "relaxed_in": "r²SCAN", "starting_structure": "a calculated one from the Open Quantum Materials Database"}, "ground_state": {"method": "r²SCAN", "program": "our DFT code", "energy_above_hull_meV_per_atom": 84, "magnetic_order": "none"}, "notes_on_the_results": {"notes": ["The remaining notes are on the crystal's structure and ground state.", "The crystal lies 84 meV per atom above another structure of this formula, one from OQMD in space group I4/mmm."]}, "run_times": {"this_property": ["Our DFT code, r²SCAN single point with Bader charges (4 atoms, 3,328 k-points): 31 s on 4 vCPUs (Intel Xeon)."]}}